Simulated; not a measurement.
{"formula": "VCr7", "space_group": "I4/mmm", "property": "magnetic moments under pressure", "method": {"name": "r²SCAN, from cells of slightly less and more volume with the shape and atoms relaxed, at 0 K", "program": "dft", "known_error": "In our tests of r²SCAN on three strongly magnetic metals, the net moment's fall with pressure was within 12% of the measured one in two of them, but three times too small in YFe₂, and in 29 crystals whose d ln m/d ln V was 1 or more, another meta-GGA found no magnetic order in half, and typically differed by a factor of two in the rest."}, "notes": ["r²SCAN can give V, Cr or Mn moments that are too large, or that the real metal lacks, and may then make it far too soft. In one test, on ten metals in which a third or more of the atoms were of those elements and had at least 1 μB, three bulk moduli were 24 to 43% below the measured ones, and the rest within 18%.", "The remaining notes are on the crystal's structure and ground state.", "r²SCAN puts the magnetic metals Cr, Fe and Co too low in energy beside many of their compounds, so one that has been made can seem unstable, most of all where that element is among its competing phases.", "r²SCAN can give a metal moments that are too large, or that the real one lacks, and can choose the wrong order."], "values": {"log_moment_slope_with_log_volume": 1.71, "hydrostatic_bulk_modulus_GPa": 116}, "structure": {"cell": {"a": 4.181, "c": 11.846}, "sites": [["V", "2a", 0, 0, 0], ["Cr", "2b", 0, 0, 0.5], ["Cr", "4e", 0, 0, 0.2506], ["Cr", "8g", 0, 0.5, 0.1251]], "relaxed_in": "r²SCAN", "starting_structure": "a calculated one from the Alexandria database"}, "ground_state": {"method": "r²SCAN", "program": "dft", "energy_above_hull_meV_per_atom": 12, "magnetic_order": "ferrimagnetic"}, "notes_on_the_results": {"notes": ["With 2% less and more volume (steps of 0.02 in ln V), and the shape and atoms relaxed, in the same magnetic order, the pressure changes by +2.44 and −2.20 GPa, which is a bulk modulus of 116 GPa. Each 1% of volume changes a by 0.33% and c by 0.34%.", "The integral of the spin density's size, which is 2.49 μB per atom, changes by −3.48% when squeezed and by +3.37% when stretched, so d ln m/d ln V is 1.71. The net moment changes by −0.003 and +0.005 μB per formula unit."]}, "run_times": {"this_property": ["r²SCAN relaxation in a fixed cell, 5 runs (8 atoms, 864 k-points, spin-polarised): from 12 s (1 step) to 19 s (3 steps) on 16 vCPUs (Intel Xeon), summing to 79 s."]}}